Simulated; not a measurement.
{"reaction": "IrF4 → IrF3 + F", "what": "Loss of F from iridium tetrafluoride as a radical, in the gas", "about": "Each species is calculated as one uncharged molecule in vacuum, in its lowest form found, whatever its form in a real solid, liquid or vapour. Molecules are chosen to fill series, and some have never been made.", "series": ["Loss of F from MF4 as a radical, in the gas", "Loss of X from IrX4 as a radical, in the gas", "Loss of F from IrFₙ as a radical, in the gas"], "method": {"program": "The DFT code, in Gaussian basis sets, with all electrons and scalar relativity (X2C).", "structures": "Shapes, conformers and spins were searched with the learned potential OrbMol-v2. The lowest few of each spin were then relaxed in PBE0-D3(BJ), which also gave the harmonic vibrations. That used x2c-TZVPPall on C and H, and the energies' basis on other atoms.", "energies": "Single points on those structures, each with a search for lower electronic states, in x2c-TZVPPall (quadruple zeta from K on) with added diffuse functions, and with no counterpoise correction. Open shells are unrestricted, and so is a singlet where that lowers it. Each species has the spin that is lowest in ωB97M-V, which is the main method. ωB97M(2) is a double hybrid. Its second-order term can fail badly for a partly filled d shell, above all in the first row.", "CCSD(T)": "On restricted Hartree–Fock orbitals, in x2c-TZVPPall, plus MP2's change on going to x2c-QZVPPall with added diffuse functions. Hf to Hg instead have cc-pwCVTZ-PP and cc-pwCVQZ-PP, with core potentials. The valence is correlated, with any shells just under it, and the rest is frozen. It isn't extrapolated to a complete basis. Where CCSD(T)'s reference wasn't Hartree–Fock's lowest determinant, both runs of MP2 kept that reference, by maximum overlap. ", "thermal_terms": "An ideal gas at 1 bar, of rigid rotors with PBE0-D3(BJ)'s unscaled harmonic vibrations. The entropy of modes under about 100 cm⁻¹ is damped by Grimme's formula. Only one conformer counts, so entropies and free energies of floppy molecules are rough. All the methods share these terms, and the spin–orbit shift.", "charges_and_bond_orders": "Intrinsic charges and spin populations come from the DFT code's own form of intrinsic atomic orbitals, and bond orders are Wiberg–Mayer indices in similar orbitals.", "spin_orbit_coupling": "Its shift is that of self-consistent two-component PBE0, in a triple-zeta basis with spin–orbit core potentials on heavy atoms. A light degenerate radical has its first-order lowering instead, and a free F, Cl or Br atom has its hydride's shift plus that lowering (an atom's from the DFT code's built-in PBE atom)."}, "check_against_measurements": "This reaction counts as unchecked, as the check had too few cases like it. On 30 measured transition metals' bond enthalpies (nearly all to F, Cl or methyl, and none of them to Zr or Hf), ωB97M-V is off by a mean of 18 kJ/mol (4.8%), and passes the marks that were set beforehand.", "check_of_the_search": "Of 139 random reactions that were searched again, with 2.5 times the effort and other random starts, 0 of 263 species and 2 of 32 saddles came out over 4 kJ/mol lower. The largest fall in a barrier was 41 kJ/mol (13%). The reaction enthalpies moved by a mean of 0.1 kJ/mol (0.04%). That leaves out 1 whose repeat hadn't ended.", "doubts": ["Some of these results are doubtful; see the notes after them."], "products_less_reactants": {"enthalpy_at_298_K_kJ_per_mol": {"ωB97M-V": 372.7, "PBE0-D3(BJ)": 382.1, "r²SCAN-D4": 422.4, "ωB97M(2)": 375.8, "CCSD(T)": 374.2}, "agreement": "The 5 values agree on its sign. They span 50 kJ/mol, or 13% of ωB97M-V's.", "its_parts_kJ_per_mol": {"ωB97M-V electronic energy": 385.4, "spin–orbit shift": -8.7, "PBE0-D3(BJ) zero-point energy": -8.1, "heating to 298 K": 4.1}, "PBE0-D3(BJ)_entropy_at_298_K_J_per_mol_K": 150, "ωB97M-V_Gibbs_energy_at_1_bar_kJ_per_mol": {"298 K": 328, "500 K": 297, "700 K": 267}, "D3(BJ)_dispersion's_part_of_PBE0's_value_kJ_per_mol": 1.9}, "the_broken_bond_in_PBE0-D3(BJ)": {"ligand": "F", "distances_Å": {"Ir–F": 1.83}, "bond_order": 0.74, "relaxed_force_constant_N_per_m": 524, "ligand's_intrinsic_charge_e": -0.46, "ligand's_Bader_charge_e": -0.53, "electronic_energy_to_part_the_unrelaxed_fragments_kJ_per_mol": 409, "their_relaxation_afterwards_kJ_per_mol": {"the rest": -13, "the ligand": 0}}, "ceilings_on_the_rate": {"method": "A rough ceiling, as no path was searched: the equilibrium constant, times the rate at which the two products would rejoin if every collision of hard spheres 5 Å across did so, and at most kT/h. A barrier to rejoining, a change of spin or the need to line up makes the real rate lower, perhaps by powers of ten. It's the forward rate alone, in the high-pressure limit, so a small molecule at a reactor's pressure can be far slower, and a surface far faster. The rates aren't checked against measurements, and an error of 10 kJ/mol changes one 8-fold at 300 °C. The methods share their entropies, whose error can be tenfold too, and isn't in the spread.", "200 °C": {"log10_of_the_rate_per_s": {"ωB97M-V": -23.3, "PBE0-D3(BJ)": -24.4, "r²SCAN-D4": -28.8, "ωB97M(2)": -23.7, "CCSD(T)": -23.5}, "spread_across_methods_in_powers_of_ten": 5.5, "in_ωB97M-V": {"set_by": "the products' parting", "ΔH_kJ_per_mol": 373, "log10_of_the_prefactor_of_exp(−ΔH/RT)_per_s": 17.9}}, "300 °C": {"log10_of_the_rate_per_s": {"ωB97M-V": -16.2, "PBE0-D3(BJ)": -17.0, "r²SCAN-D4": -20.7, "ωB97M(2)": -16.5, "CCSD(T)": -16.3}, "spread_across_methods_in_powers_of_ten": 4.5, "in_ωB97M-V": {"set_by": "the products' parting", "ΔH_kJ_per_mol": 373, "log10_of_the_prefactor_of_exp(−ΔH/RT)_per_s": 17.8}}, "400 °C": {"log10_of_the_rate_per_s": {"ωB97M-V": -11.2, "PBE0-D3(BJ)": -11.9, "r²SCAN-D4": -15.0, "ωB97M(2)": -11.4, "CCSD(T)": -11.3}, "spread_across_methods_in_powers_of_ten": 3.9, "in_ωB97M-V": {"set_by": "the products' parting", "ΔH_kJ_per_mol": 373, "log10_of_the_prefactor_of_exp(−ΔH/RT)_per_s": 17.8}}}, "species": [{"species": "IrF4", "name": "iridium tetrafluoride", "formula": "F4Ir", "spin": "quartet", "⟨S²⟩_in_ωB97M-V": 3.759, "spins_tried": ["doublet", "quartet", "sextet"], "electronic_energies_of_other_low_spins_over_this_one_kJ_per_mol": {"broken-symmetry doublet (a mixture of spins, with ⟨S²⟩ = 1.70 in ωB97M-V)": {"ωB97M-V": 61.8, "PBE0-D3(BJ)": 59.0, "r²SCAN-D4": 53.1, "ωB97M(2)": 58.2}}, "starts_relaxed": {"by the learned potential": 42, "by DFT, until clearly higher": 17}, "in_PBE0-D3(BJ)": {"bonds_to_the_centre": [{"ligand": "F", "count": 4, "distances_Å": {"Ir–F": 1.83}, "bond_order": 0.74, "relaxed_force_constant_N_per_m": 524, "ligand's_intrinsic_charge_e": -0.46}], "angles_degrees": {"F–Ir–F": [90, 180]}, "centre's_charge_e": {"intrinsic": 1.83, "Bader": 2.1}, "centre's_intrinsic_spin_population": 2.16, "dipole_moment_D": 0.0, "highest_filled_level_eV": -10.01, "orbital_gap_eV": 4.21, "zero_point_energy_kJ_per_mol": 23.8, "entropy_at_298_K_J_per_mol_K": 332, "strongest_harmonic_infrared_bands_[cm⁻¹,km/mol]": [[201, 11], [250, 15], [731, 397]], "atoms_Å": "Ir 0.000 0.000 0.000; F -1.672 0.687 0.285; F 0.127 -0.429 1.775; F -0.127 0.429 -1.775; F 1.672 -0.687 -0.286"}}, {"species": "IrF3", "name": "iridium trifluoride", "formula": "F3Ir", "spin": "triplet", "⟨S²⟩_in_ωB97M-V": 2.015, "spins_tried": ["singlet", "triplet", "quintet"], "electronic_energies_of_other_low_spins_over_this_one_kJ_per_mol": {"broken-symmetry singlet (a mixture of spins, with ⟨S²⟩ = 1.00 in ωB97M-V)": {"ωB97M-V": 34.5, "PBE0-D3(BJ)": 34.4, "r²SCAN-D4": 33.3, "ωB97M(2)": 34.2}}, "starts_relaxed": {"by the learned potential": 54, "by DFT, until clearly higher": 15}, "in_PBE0-D3(BJ)": {"bonds_to_the_centre": [{"ligand": "F", "count": 2, "distances_Å": {"Ir–F": 1.83}, "bond_order": 0.75, "relaxed_force_constant_N_per_m": 513, "ligand's_intrinsic_charge_e": -0.48}, {"ligand": "F", "count": 1, "distances_Å": {"Ir–F": 1.843}, "bond_order": 0.82, "relaxed_force_constant_N_per_m": 472, "ligand's_intrinsic_charge_e": -0.44}], "angles_degrees": {"F–Ir–F": [98, 165]}, "centre's_charge_e": {"intrinsic": 1.41, "Bader": 1.62}, "centre's_intrinsic_spin_population": 1.55, "dipole_moment_D": 2.08, "highest_filled_level_eV": -8.54, "orbital_gap_eV": 3.99, "zero_point_energy_kJ_per_mol": 15.6, "entropy_at_298_K_J_per_mol_K": 323, "strongest_harmonic_infrared_bands_[cm⁻¹,km/mol]": [[121, 5], [193, 13], [674, 64], [711, 215]], "atoms_Å": "Ir 0.000 0.000 0.000; F 1.019 -0.433 -1.457; F 0.037 1.831 -0.209; F -1.029 -0.052 1.512"}}, {"species": "F", "name": "fluorine atom", "formula": "F", "smiles": "[F]", "spin": "doublet", "⟨S²⟩_in_ωB97M-V": 0.752}], "notes_on_the_results": {"doubts": ["The DFT code warned of IrF3 in CCSD(T) (reference not lowest), so that method's value is less sure."]}, "run_times": ["search over shapes, conformers and spins, with the learned potential OrbMol-v2, 2 runs (4 to 5 atoms): 22 to 33 s each on 4 vCPUs (AMD EPYC, Intel Xeon).", "PBE0-D3(BJ) relaxations and vibrations, in the DFT code, 3 runs (1 to 5 atoms): 4 to 3,705 s each on 4 vCPUs (AMD EPYC).", "single points in four functionals, with PBE0's charges and bond orders, in the DFT code, 5 runs (1 to 5 atoms): 3 to 267 s each on 4 vCPUs (AMD EPYC).", "PBE0 single points without and with spin–orbit coupling, in the DFT code, 3 runs (2 to 5 atoms): 3 to 29 s each on 4 vCPUs (AMD EPYC).", "CCSD(T) in a triple-zeta basis, and MP2 in a quadruple-zeta one, in the DFT code, 3 runs (4 to 5 atoms): 247 to 276 s each on 8 vCPUs (AMD EPYC).", "CCSD(T) in a triple-zeta basis, and MP2 in a quadruple-zeta one, in the DFT code (1 atoms): 4 s on 4 vCPUs (AMD EPYC).", "PBE0-D3(BJ) single points of the two unrelaxed fragments, in the DFT code (4 atoms): 13 s on 4 vCPUs (AMD EPYC)."]}